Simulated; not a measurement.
{"material": "Ni(111) on SnO₂(100) (rutile structure)", "family": "metal films on oxides and halides", "design": {"metal": "Ni(111)", "substrate": "SnO2(100)"}, "interface": "Ni(111) on SnO₂(100) (rutile structure)", "metal_structure": "fcc", "model": "A clean film on a clean face, at 0 K. It is strained to a common cell with at least six of its atoms to a layer, and never to a smaller one or a multiple of that, even where the two lattices match, so it usually meets the face at many different sites. The work of adhesion is the work to part them, or twice the metal's surface energy if that is less. The contact angle follows from it by the Young–Dupré equation.", "method": "r²SCAN+rVV10 with PAW at 450 eV, in the DFT code. The learned potential PET-MAD searched for the face's reconstruction and the film's placing, and DFT relaxed the lowest that it found, with the ceramic's lower half held and the film's outer layers rigid. There is no dipole correction. Each material's crystal and surface energy, and an insulator's band edges, were calculated once beforehand, and aren't among this design's timed runs.", "check_against_measurements": {"summary": "The work of adhesion was compared with published wetting, mostly read at second hand (Harding 1970, Ogino 1973, Li 1992, Gladkikh 2015, and others). Nearly all is of liquid drops, whose works were divided by 0.78, the median ratio of the liquids' measured tensions to the calculated surface energies. On 46 pairs, changes were 0.73 J/m² off, against 0.84 for predicting none, but changes of substrate alone were no better than predicting none, and Fe, Co and Ni on silica came out about 1 J/m² too low. So the least change is supported only for a change of metal. A single contact angle, fitted to all pairs, does better, at 0.60. Pairs that reacted in the laboratory were left out, though some are allowed here, such as Ti on MgO. The angle was not scored, and the height and the barrier are unchecked. Three pairs that were found later, on Y₂O₃ and BaTiO₃, were missed by 0.4 to 0.6 J/m², and leave those figures nearly as they are. Only 16 of the listed crystals were compared, so the rest are unchecked, as are films of Sb, Bi and compounds.", "properties": {"work of adhesion": {"bar": "missed, with an error in a change of 0.73 J/m² where at most 0.45 was allowed, and 73% of signs right where 80% were needed", "least_change_taken_as_resolved": "0.8 J/m²"}}, "failed": {"a work of adhesion's change between two substrates": "an error in a change of 0.68 J/m², against a bar of 0.45 and 0.60 for predicting no change"}}, "warnings": ["A barrier below about 1 eV may be no barrier at all, since r²SCAN's Fermi level stops near its own conduction edge, which lies up to 0.8 eV below HSE06's.", "The pair was screened for reactions by a potential with no spin, which can miss this metal's."], "caution": "Some of these results are doubtful; see the notes after them.", "work_of_adhesion_J_per_m2": 1.86, "work_to_part_J_per_m2": 1.86, "work_to_part_before_sides_relax_J_per_m2": 3.83, "work_to_part_by_PET_MAD_J_per_m2": 1.51, "given_back_as_sides_relax_J_per_m2": {"film": 0.1, "ceramic": 1.87}, "contact_angle_degrees": 104, "metal_surface_energy_J_per_m2": 2.47, "ceramic_surface_energy_mean_of_both_faces_J_per_m2": 1.69, "first_layer_above_highest_ceramic_atom_angstrom": 1.31, "first_layer_to_nearest_ceramic_atom": {"Ni–O": {"least_angstrom": 1.87, "mean_angstrom": 2.19, "film_atoms": 12, "film_atoms_near_the_least": 9, "near_means_within_angstrom": 0.35}, "Ni–Sn": {"least_angstrom": 2.54, "mean_angstrom": 2.89, "film_atoms": 12, "film_atoms_near_the_least": 5, "near_means_within_angstrom": 0.35}}, "in_the_top_angstrom_of_a_cell_of_the_bare_face": "1 O", "area_angstrom2": 60.7, "film_principal_strains": [0.0042, -0.0319], "angle_as_laid_between_film_shortest_in_plane_bond_and_face_shortest_repeat_degrees": 29.1, "k_mesh": [5, 2, 1], "electron_barrier_with_HSE06_edges_eV": -0.1, "ceramic_HSE06_gap_on_its_mesh_eV": 2.92, "barrier_range_over_the_middle_atoms_eV": 0.26, "barrier_definition": "The bulk's HSE06 conduction edge, lined up on the electrostatic potential at the slab's middle atoms, less the slab's r²SCAN+rVV10 Fermi level. The range is the span of those atoms' line-ups. That span is between single sites of a thin, relaxed slab, and isn't the mean's error. In 173 test designs the innermost atoms alone moved the mean by at most about 0.25 eV.", "bulk_HSE06_and_r2SCAN_edges_seconds_on_16_CPUs": 33, "structure_relaxed_by_PET_MAD": {"cell_angstrom": [[-4.746, 0.0, 0.0], [0.0, -12.79, 0.0], [0.0, 0.0, 27.611]], "elements": ["O", "O", "O", "O", "Sn", "Sn", "Sn", "Sn", "O", "O", "O", "O", "O", "O", "O", "O", "Sn", "Sn", "Sn", "Sn", "O", "O", "O", "O", "O", "O", "O", "O", "Sn", "Sn", "Sn", "Sn", "O", "O", "O", "O", "O", "O", "O", "O", "Sn", "Sn", "Sn", "Sn", "O", "O", "O", "O", "Ni", "Ni", "Ni", "Ni", "Ni", "Ni", "Ni", "Ni", "Ni", "Ni", "Ni", "Ni", "Ni", "Ni", "Ni", "Ni", "Ni", "Ni", "Ni", "Ni", "Ni", "Ni", "Ni", "Ni", "Ni", "Ni", "Ni", "Ni", "Ni", "Ni", "Ni", "Ni", "Ni", "Ni", "Ni", "Ni", "Ni", "Ni", "Ni", "Ni", "Ni", "Ni", "Ni", "Ni", "Ni", "Ni", "Ni", "Ni"], "positions_angstrom": [[-4.074, -7.993, 5.5], [-4.074, -4.796, 5.5], [-4.074, -1.598, 5.5], [-4.074, -11.191, 5.5], [-4.683, -9.592, 6.531], [-4.683, -6.394, 6.531], [-4.683, -3.197, 6.531], [-4.683, -12.789, 6.531], [-1.045, -7.993, 7.392], [-1.045, -4.796, 7.392], [-1.045, -1.598, 7.392], [-1.045, -11.191, 7.392], [-3.343, -9.592, 8.046], [-3.343, -6.395, 8.046], [-3.343, -3.197, 8.046], [-3.343, 0.0, 8.046], [-2.374, -7.994, 8.936], [-2.374, -4.796, 8.936], [-2.374, -1.599, 8.936], [-2.374, -11.191, 8.936], [-1.451, -9.592, 9.857], [-1.451, -6.395, 9.857], [-1.451, -3.197, 9.857], [-1.451, 0.0, 9.857], [-3.808, -8.002, 10.426], [-3.811, -4.784, 10.438], [-3.81, -1.61, 10.438], [-3.809, -11.179, 10.426], [-0.034, -9.593, 11.323], [0.009, -6.398, 11.305], [-0.016, -3.198, 11.339], [0.008, 0.004, 11.302], [-0.945, -7.96, 12.221], [-0.89, -4.819, 12.312], [-0.893, -1.575, 12.299], [-0.946, -11.226, 12.225], [-3.334, -9.588, 12.797], [-3.239, -6.404, 12.778], [-3.252, -3.199, 12.796], [-3.24, 0.012, 12.771], [-2.38, -8.02, 13.693], [-2.373, -4.781, 13.733], [-2.372, -1.608, 13.722], [-2.39, -11.161, 13.694], [-1.144, -9.597, 14.32], [-0.693, -6.723, 14.834], [-0.996, -3.173, 14.542], [-0.736, 0.264, 14.821], [-3.05, -5.343, 16.069], [-5.412, -5.369, 16.107], [-4.174, -7.52, 15.919], [-3.05, -9.636, 16.145], [-6.609, -7.47, 16.125], [-5.408, -9.63, 16.074], [-4.169, -11.748, 15.866], [-3.045, -13.925, 16.067], [-6.602, -11.773, 16.13], [-5.404, -13.867, 16.114], [-4.294, -3.236, 15.856], [-6.662, -3.236, 16.169], [-3.074, -3.963, 18.078], [-5.419, -3.994, 18.097], [-4.233, -6.123, 18.096], [-3.062, -8.234, 18.091], [-6.617, -6.099, 18.14], [-5.419, -8.249, 18.104], [-4.254, -10.387, 18.072], [-3.07, -12.508, 18.084], [-6.622, -10.376, 18.13], [-5.419, -12.504, 18.132], [-4.242, -14.659, 18.071], [-6.614, -14.628, 18.136], [-3.058, -2.6, 20.109], [-5.431, -2.6, 20.109], [-4.244, -4.732, 20.109], [-3.058, -6.863, 20.109], [-6.617, -4.732, 20.109], [-5.431, -6.863, 20.109], [-4.244, -8.995, 20.109], [-3.058, -11.127, 20.109], [-6.617, -8.995, 20.109], [-5.431, -11.127, 20.109], [-4.244, -13.258, 20.109], [-6.617, -13.258, 20.109], [-3.058, -5.442, 22.111], [-5.431, -5.442, 22.111], [-4.244, -7.574, 22.111], [-3.058, -9.706, 22.111], [-6.617, -7.574, 22.111], [-5.431, -9.706, 22.111], [-4.244, -11.837, 22.111], [-3.058, -13.969, 22.111], [-6.617, -11.837, 22.111], [-5.431, -13.969, 22.111], [-4.244, -3.311, 22.111], [-6.617, -3.311, 22.111]]}, "structure_relaxed_by_DFT": {"cell_angstrom": [[-4.746, 0.0, 0.0], [0.0, -12.79, 0.0], [0.0, 0.0, 27.611]], "elements": ["O", "O", "O", "O", "Sn", "Sn", "Sn", "Sn", "O", "O", "O", "O", "O", "O", "O", "O", "Sn", "Sn", "Sn", "Sn", "O", "O", "O", "O", "O", "O", "O", "O", "Sn", "Sn", "Sn", "Sn", "O", "O", "O", "O", "O", "O", "O", "O", "Sn", "Sn", "Sn", "Sn", "O", "O", "O", "O", "Ni", "Ni", "Ni", "Ni", "Ni", "Ni", "Ni", "Ni", "Ni", "Ni", "Ni", "Ni", "Ni", "Ni", "Ni", "Ni", "Ni", "Ni", "Ni", "Ni", "Ni", "Ni", "Ni", "Ni", "Ni", "Ni", "Ni", "Ni", "Ni", "Ni", "Ni", "Ni", "Ni", "Ni", "Ni", "Ni", "Ni", "Ni", "Ni", "Ni", "Ni", "Ni", "Ni", "Ni", "Ni", "Ni", "Ni", "Ni"], "positions_angstrom": [[-4.074, -7.993, 5.5], [-4.074, -4.796, 5.5], [-4.074, -1.598, 5.5], [-4.074, -11.191, 5.5], [-4.683, -9.592, 6.531], [-4.683, -6.394, 6.531], [-4.683, -3.197, 6.531], [-4.683, -12.789, 6.531], [-1.045, -7.993, 7.392], [-1.045, -4.796, 7.392], [-1.045, -1.598, 7.392], [-1.045, -11.191, 7.392], [-3.343, -9.592, 8.046], [-3.343, -6.395, 8.046], [-3.343, -3.197, 8.046], [-3.343, 0.0, 8.046], [-2.374, -7.994, 8.936], [-2.374, -4.796, 8.936], [-2.374, -1.599, 8.936], [-2.374, -11.191, 8.936], [-1.451, -9.592, 9.857], [-1.451, -6.395, 9.857], [-1.451, -3.197, 9.857], [-1.451, 0.0, 9.857], [-3.813, -8.0, 10.393], [-3.82, -4.784, 10.412], [-3.82, -1.612, 10.408], [-3.812, -11.185, 10.392], [-0.02, -9.593, 11.307], [0.02, -6.396, 11.305], [-0.014, -3.196, 11.353], [0.017, 0.0, 11.299], [-0.951, -7.97, 12.173], [-0.9, -4.829, 12.285], [-0.912, -1.567, 12.265], [-0.956, -11.216, 12.162], [-3.338, -9.593, 12.772], [-3.234, -6.412, 12.771], [-3.241, -3.195, 12.773], [-3.241, 0.015, 12.762], [-2.352, -8.025, 13.668], [-2.361, -4.773, 13.748], [-2.356, -1.604, 13.748], [-2.356, -11.17, 13.66], [-1.167, -9.61, 14.297], [-0.828, -6.778, 14.769], [-0.99, -3.166, 14.471], [-0.879, 0.279, 14.692], [-3.137, -5.332, 16.108], [-5.502, -5.397, 16.112], [-4.29, -7.532, 15.954], [-3.152, -9.64, 16.153], [-6.734, -7.49, 16.147], [-5.505, -9.651, 16.123], [-4.303, -11.767, 15.907], [-3.143, -13.927, 16.122], [-6.719, -11.787, 16.147], [-5.498, -13.855, 16.126], [-4.377, -3.244, 15.928], [-6.734, -3.233, 16.155], [-3.167, -3.968, 18.093], [-5.518, -3.99, 18.106], [-4.323, -6.12, 18.109], [-3.149, -8.236, 18.088], [-6.7, -6.103, 18.152], [-5.506, -8.243, 18.127], [-4.316, -10.39, 18.107], [-3.155, -12.505, 18.11], [-6.701, -10.377, 18.148], [-5.507, -12.503, 18.137], [-4.332, -14.654, 18.102], [-6.7, -14.635, 18.147], [-3.134, -2.591, 20.136], [-5.507, -2.591, 20.136], [-4.32, -4.722, 20.136], [-3.134, -6.854, 20.136], [-6.694, -4.722, 20.136], [-5.507, -6.854, 20.136], [-4.32, -8.986, 20.136], [-3.134, -11.117, 20.136], [-6.694, -8.986, 20.136], [-5.507, -11.117, 20.136], [-4.32, -13.249, 20.136], [-6.694, -13.249, 20.136], [-3.134, -5.433, 22.138], [-5.507, -5.433, 22.138], [-4.321, -7.564, 22.138], [-3.134, -9.696, 22.138], [-6.694, -7.564, 22.138], [-5.507, -9.696, 22.138], [-4.321, -11.828, 22.138], [-3.134, -13.959, 22.138], [-6.694, -11.828, 22.138], [-5.507, -13.959, 22.138], [-4.321, -3.301, 22.138], [-6.694, -3.301, 22.138]]}, "notes_on_the_results": {"known_limit": "The size of a negative barrier is unsure. Such a value says only that this method finds no barrier, with r²SCAN+rVV10's Fermi level above even HSE06's bulk conduction edge. Electrons can then enter the ceramic and bend its bands over 1 to 3 nm, so the value depends on the depth at which it's read, which here is the middle of a thin slab. On TiO₂ and titanates, and less so on NaTaO₃ and WO₃, a negative value may come more from the line-up than from bending, as it depends on which atoms place the edge. Which atoms place the edge correctly wasn't established."}, "run_times": ["search of a film's placings with PET-MAD (96 atoms): 85 s on 16 vCPUs (Intel Xeon).", "r²SCAN+rVV10 relaxation of a slab, 5 runs (48 to 96 atoms): 34 to 960 s each on 16 vCPUs (AMD EPYC, Intel Xeon).", "r²SCAN+rVV10 levels of a slab (96 atoms): 215 s on 16 vCPUs (Intel Xeon)."]}